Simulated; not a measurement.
{"formula": "TiO2", "space_group": "P4_2/mnm", "property": "a dopant's or impurity's charge states, levels and formation energy", "of": {"defect": "interstitial Ag"}, "series": ["Guests between the atoms in TiO2 (P4_2/mnm)", "Ag between the atoms in different crystals"], "results": {"r²SCAN": {"method": {"name": "r²SCAN supercell at one k-point, searched from several starting structures in PBEsol, corrected for its size, and set against HSE06's band edges, with the energies of the states that are stable or nearly so from a larger supercell of 192 atoms", "program": "VASP 6.6.1 for the supercells and the alignment of the band edges, and our DFT code for the host's permittivities, gap in HSE06 and competing phases, with our own scripts for the search, the relaxations and the size correction", "known_error": "As it's run here, against 10 measured levels of interstitials (all in Si or Ge), this method was 0.08 eV off on average, or 7% of the gap (18% at worst), where guessing mid-gap is 27% off. Any that it didn't find in the gap (2) count as at its edge. That passed our mark. As it's run here, against 33 measured levels of 4d and 5d metals on a site (21 in Si or Ge), this method was 0.18 eV off on average, or 14% of the gap (35% at worst), and mostly too high, where guessing mid-gap is 26% off. Any that it didn't find in the gap (5) count as at its edge. That passed our mark. The tests of the method as it's run here weren't blind: the calculation, and our rules for which values count, were refined after results on those cases had been seen, though nothing was fitted to them. Formation energies were checked only for 8 interstitial 3d metals in Si, and were 0.43 eV (16%) from measured ones on average, and mostly too low.", "formation_energies": "They are VASP's, all lowered by 0.32 eV, which is our DFT code's difference from it on single points at a charge of +1, each with its own elements. That is because VASP's PAW files here are lighter. The codes' difference can change with the guest's valence and bonds, so at another charge most of that shift may not apply."}, "values": {"host_band_gap_in_HSE06_eV": 3.38, "further_charges_may_be_stable": true, "transition_levels": [{"charges": "+3/+2", "above_valence_band_eV": 1.46, "below_conduction_band_eV": 1.91}, {"charges": "+2/+1", "above_valence_band_eV": 1.48, "below_conduction_band_eV": 1.9}, {"charges": "+1/0", "above_valence_band_eV": null, "below_conduction_band_eV": null}], "formation_energy_with_fermi_level_at_valence_band_top_eV": {"+3": -1.35, "+2": 0.11, "+1": 1.59, "0": null}, "formation_energy_with_fermi_level_in_mid_gap_eV": 3.28, "growth_for_these_energies": {"favours_the_defect": "most", "chemical_potentials_from_elements_at_0_K_eV": {"Ag": 0.0}, "in_equilibrium_with": ["elemental Ag"]}, "unpaired_electrons": {"+3": 0, "+2": 1, "+1": 0}, "capture_of_a_carrier": {"charge_before": 2, "captures": "electron", "zero_phonon_line_eV": 1.9, "relaxation_energy_eV": 0.69, "mean_phonon_energy_meV": 61, "huang_rhys_factor": 11.2, "classical_barrier_to_nonradiative_capture_eV": 0.53, "emission_peak_if_radiative_eV": 1.21, "emission_width_at_300_K_eV": 0.53}}, "bader_charges": {"method": "Bader's partition of r²SCAN's density in our DFT code, on VASP's structures and spins, in units of e. They are usually much smaller than formal charges.", "by_the_cell's_charge": {"+3": {"guest": 1.15, "nearest_neighbours": [{"element": "O", "count": 6, "mean_charge": -1.12, "in_the_perfect_crystal": -1.19}]}, "+2": {"guest": 1.06, "nearest_neighbours": [{"element": "O", "count": 4, "mean_charge": -1.09, "in_the_perfect_crystal": -1.19}]}, "+1": {"guest": 0.77, "nearest_neighbours": [{"element": "O", "count": 4, "mean_charge": -1.1, "in_the_perfect_crystal": -1.19}]}}}, "second_code": {"method": "Our DFT code repeated the stable states in r²SCAN as single points on VASP's structures and spins, with its own PAW files and its own energies of the elements. It then searched each for a lower electronic state, with the spin free and the atoms held. The structures, the band edges, any change in a larger supercell and any hydrogen-like estimate are taken from the first calculation, so those aren't checked.", "levels_above_valence_band": {"(+3/+2)": {"VASP_eV": 1.46, "dft_eV": 1.46, "difference_as_percent_of_the_gap": 0.0}, "(+2/+1)": {"VASP_eV": 1.48, "dft_eV": 1.45, "difference_as_percent_of_the_gap": -0.8}}, "formation_energy_from_the_elements_in_mid_gap": {"VASP_eV": 3.59, "dft_eV": 3.27, "difference_as_percent": -8.8}, "search_by_charge": {"+3": "It found no state more than 0.05 eV lower.", "+2": "It found no state more than 0.05 eV lower.", "+1": "It found no state more than 0.05 eV lower."}}, "g0w0": {"method": "Our DFT code ran G₀W₀ from r²SCAN, without spin–orbit coupling, on the host's own cell, with a k-mesh of 5×3×3, and on the defect's closed shells, with the supercell's 78 sites and one k-point. A closed shell's quasiparticle gives the level with the atoms held, and our own code corrects that for the cell's size, taking its charge as a point. VASP's energy of the relaxation that follows is added where an electron leaves, and subtracted where one arrives. A level that takes several electrons at once is the mean of its steps. These levels weren't converged in the cell's size or checked against measurements, and a d or f level can depend strongly on the functional from which G₀W₀ starts.", "host's_gap_eV": 3.14, "levels": {"(+3/+2)": {"r²SCAN's_level_as_percent_of_HSE06's_gap": 43, "G₀W₀'s_level_above_its_valence_band_eV": 1.13, "as_percent_of_its_gap": 36, "steps": [{"from_charge": 3, "to_charge": 2, "G₀W₀'s_level_with_the_atoms_held_eV": 1.94, "r²SCAN's_relaxation_energy_eV": 0.85, "doubt": "Relaxed from its copy nearest the initial structure, the final state lies 0.08 eV higher in this supercell, so the relaxation energy is unsure by at least that difference.", "change_in_a_larger_supercell_eV": 0.05}]}, "(+2/+1)": {"r²SCAN's_level_as_percent_of_HSE06's_gap": 44, "G₀W₀'s_level_above_its_valence_band_eV": 1.2, "as_percent_of_its_gap": 38, "steps": [{"from_charge": 1, "to_charge": 2, "G₀W₀'s_level_with_the_atoms_held_eV": 0.47, "r²SCAN's_relaxation_energy_eV": 0.76, "change_in_a_larger_supercell_eV": -0.04}]}}}}, "HSE06": {"method": {"name": "HSE06 supercell at one k-point, with the atoms relaxed from where r²SCAN left them after a search in PBEsol, and corrected for its size, with r²SCAN's changes of energy in a larger supercell of 192 atoms", "program": "Our DFT code, after the semilocal runs in VASP 6.6.1, with our own scripts for the search, the relaxations and the size correction", "known_error": "As it's run here, against 9 measured levels of interstitials (all in Si or Ge), this method was 0.13 eV off on average, or 12% of the gap (28% at worst), where guessing mid-gap is 26% off. Any that it didn't find in the gap (2) count as at its edge. That missed our pass mark, since it lacked over a fifth of the levels. It gave no value for 1 more. As it's run here, against 33 measured levels of 4d and 5d metals on a site (21 in Si or Ge), this method was 0.12 eV off on average, or 10% of the gap (32% at worst), and mostly too high, where guessing mid-gap is 26% off. Any that it didn't find in the gap (6) count as at its edge. That passed our mark. The tests of the method as it's run here weren't blind: the calculation, and our rules for which values count, were refined after results on those cases had been seen, though nothing was fitted to them."}, "values": {"host_band_gap_eV": 3.42, "further_charges_may_be_stable": true, "transition_levels": [{"charges": "+3/+2", "above_valence_band_eV": 1.32, "below_conduction_band_eV": 2.09}, {"charges": "+2/+1", "above_valence_band_eV": 1.42, "below_conduction_band_eV": 2.0}, {"charges": "+1/0", "above_valence_band_eV": null, "below_conduction_band_eV": null}], "capture_of_a_carrier": {"charge_before": 2, "captures": "electron", "zero_phonon_line_eV": 2.0, "relaxation_energy_eV": 0.92, "mean_phonon_energy_meV": 66, "huang_rhys_factor": 13.9, "classical_barrier_to_nonradiative_capture_eV": 0.31, "emission_peak_if_radiative_eV": 1.08, "emission_width_at_300_K_eV": 0.63}}}, "DD-RSH-CAM": {"method": {"name": "DD-RSH-CAM supercell at one k-point, with the atoms relaxed from where r²SCAN left them after a search in PBEsol, and corrected for its size, with r²SCAN's changes of energy in a larger supercell of 192 atoms", "program": "Our DFT code, after the semilocal runs in VASP 6.6.1, with our own scripts for the search, the relaxations and the size correction", "known_error": "As it's run here, against 9 measured levels of interstitials (all in Si or Ge), this method was 0.23 eV off on average, or 20% of the gap (54% at worst), and mostly too high, where guessing mid-gap is 26% off. Any that it didn't find in the gap (2) count as at its edge. That missed our pass mark, since it lacked over a fifth of the levels. It gave no value for 1 more. As it's run here, against 31 measured levels of 4d and 5d metals on a site (21 in Si or Ge), this method was 0.17 eV off on average, or 13% of the gap (32% at worst), and mostly too high, where guessing mid-gap is 25% off. Any that it didn't find in the gap (6) count as at its edge. That passed our mark. It gave no value for 2 more. The tests of the method as it's run here weren't blind: the calculation, and our rules for which values count, were refined after results on those cases had been seen, though nothing was fitted to them."}, "values": {"host_band_gap_eV": 4.12, "further_charges_may_be_stable": true, "transition_levels": [{"charges": "+3/+2", "above_valence_band_eV": 1.38, "below_conduction_band_eV": 2.74}, {"charges": "+2/+1", "above_valence_band_eV": 1.69, "below_conduction_band_eV": 2.42}, {"charges": "+1/0", "above_valence_band_eV": null, "below_conduction_band_eV": null}], "capture_of_a_carrier": {"charge_before": 2, "captures": "electron", "zero_phonon_line_eV": 2.42, "relaxation_energy_eV": 1.01, "mean_phonon_energy_meV": 68, "huang_rhys_factor": 14.8, "classical_barrier_to_nonradiative_capture_eV": 0.5, "emission_peak_if_radiative_eV": 1.41, "emission_width_at_300_K_eV": 0.66}}}}, "formation_energy_from_the_elements_in_mid_gap": {"about": "The guest comes from its element at 0 K, and any atom that it replaces returns to its own, so no compound limits their chemical potentials. The Fermi level is in the middle of HSE06's gap, and each method has its own lowest charge there. The elements have r²SCAN's structures and magnetic orders in each method, but for weak moments and moves worth under 0.05 eV, and any change that r²SCAN found in a larger supercell is added in each. Unless it's noted otherwise, the r²SCAN and rev-vdW-DF2 values are VASP's, shifted by our DFT code's difference from it on single points in r²SCAN. The HSE06 value comes from the same code and supercells as its levels, with no dispersion forces. The rev-vdW-DF2 value comes from single points in VASP on r²SCAN's structures and spins, at each charge within 0.5 eV of the lowest in r²SCAN. HSE06's and rev-vdW-DF2's formation energies haven't been checked against measurements. The shift of VASP's values is 0.32 eV downwards.", "r²SCAN": {"program": "VASP, shifted towards our DFT code", "charge": 1, "energy_eV": 3.27}, "HSE06": {"program": "our DFT code", "charge": 1, "energy_eV": 3.15, "by_charge_with_fermi_level_at_valence_band_top_eV": {"+3": -1.3, "+2": 0.02, "+1": 1.45}}, "rev-vdW-DF2": {"program": "VASP, shifted towards our DFT code", "charge": 1, "energy_eV": 3.23}, "agreement": {"on_the_sign": "they agree", "spread_eV": 0.12, "spread_as_percent_of_the_mean_size": 4}}, "explaining_quantities": {"about": "These are for the first supercell, and the charges that came out stable, except those whose energy is only an estimate. Each functional relaxes from the last one's structure, and stops once it's predicted to gain under 8 meV more (16 in r²SCAN, after its first step), so distances may be a few hundredths of an Å off its own minimum, or still the last one's. One k-point can split bonds that should be equal, by as much as 6% for a soft centre in a narrow gap, and so a splitting of that size doesn't show a real distortion. A guest's move off its site may be false too. Orbitals are Kohn–Sham ones at the supercell's one k-point, which misses the band edges, and count from that functional's own valence-band top with no correction for the cell's charge, so they aren't transition levels. The nearest atoms needn't all be bonded.", "host_band_edges_on_r²SCAN's_structure_with_the_mean_potentials_aligned": {"r²SCAN": {"valence_band_top_eV": 0.0, "conduction_band_bottom_eV": 2.19}, "HSE06": {"valence_band_top_eV": -0.63, "conduction_band_bottom_eV": 2.75}}, "r²SCAN": {"moments_and_shares": "within VASP's atomic spheres", "by_charge": {"+3": {"nearest_atoms_Å": {"O": [1.92, 1.92, 2.1, 2.11, 2.3, 2.3]}, "largest_move_of_a_host_atom_Å": 0.4, "the_cell's_moment_μB": 0, "highest_filled_orbital": {"eV": -0.03, "percent_on_the_guest": 29}, "lowest_empty_orbital": {"eV": 1.17, "percent_on_the_guest": 38}}, "+2": {"nearest_atoms_Å": {"O": [1.99, 1.99, 2.12, 2.31]}, "largest_move_of_a_host_atom_Å": 1.98, "the_cell's_moment_μB": 1, "moment_on_the_guest_μB": 0.45, "highest_filled_orbital": {"eV": 0.25, "percent_on_the_guest": 39}, "lowest_empty_orbital": {"eV": 1.05, "percent_on_the_guest": 46}}, "+1": {"nearest_atoms_Å": {"O": [2.08, 2.09, 2.1, 2.47]}, "largest_move_of_a_host_atom_Å": 1.95, "the_cell's_moment_μB": 0, "highest_filled_orbital": {"eV": 0.74, "percent_on_the_guest": 54}, "lowest_empty_orbital": {"eV": 2.45, "percent_on_the_guest": 0}}}}, "HSE06": {"moments_and_shares": "Hirshfeld's and Voronoi's, in our DFT code", "by_charge": {"+3": {"nearest_atoms_Å": {"O": [1.9, 1.91, 2.04, 2.04, 2.34, 2.34]}, "largest_move_of_a_host_atom_Å": 0.42, "the_cell's_moment_μB": 0, "highest_filled_orbital": {"eV": -0.09, "percent_on_the_guest": 19}, "lowest_empty_orbital": {"eV": 2.55, "percent_on_the_guest": 35}}, "+2": {"nearest_atoms_Å": {"O": [1.98, 1.99, 2.14, 2.34]}, "largest_move_of_a_host_atom_Å": 1.97, "the_cell's_moment_μB": 1, "moment_on_the_guest_μB": 0.51, "highest_filled_orbital": {"eV": 0.14, "percent_on_the_guest": 30}, "lowest_empty_orbital": {"eV": 2.25, "percent_on_the_guest": 46}}, "+1": {"nearest_atoms_Å": {"O": [2.1, 2.1, 2.1, 2.53]}, "largest_move_of_a_host_atom_Å": 1.93, "the_cell's_moment_μB": 0, "highest_filled_orbital": {"eV": 0.65, "percent_on_the_guest": 47}, "lowest_empty_orbital": {"eV": 3.67, "percent_on_the_guest": 0}}}}, "DD-RSH-CAM": {"moments_and_shares": "Hirshfeld's and Voronoi's, in our DFT code", "by_charge": {"+3": {"nearest_atoms_Å": {"O": [1.89, 1.89, 2.05, 2.05, 2.32, 2.33]}, "largest_move_of_a_host_atom_Å": 0.41, "the_cell's_moment_μB": 0, "highest_filled_orbital": {"eV": -0.13, "percent_on_the_guest": 16}, "lowest_empty_orbital": {"eV": 3.03, "percent_on_the_guest": 35}}, "+2": {"nearest_atoms_Å": {"O": [1.98, 1.98, 2.14, 2.38]}, "largest_move_of_a_host_atom_Å": 1.97, "the_cell's_moment_μB": 1, "moment_on_the_guest_μB": 0.54, "highest_filled_orbital": {"eV": -0.09, "percent_on_the_guest": 24}, "lowest_empty_orbital": {"eV": 2.91, "percent_on_the_guest": 48}}, "+1": {"nearest_atoms_Å": {"O": [2.1, 2.11, 2.11, 2.56]}, "largest_move_of_a_host_atom_Å": 1.94, "the_cell's_moment_μB": 0, "highest_filled_orbital": {"eV": 0.54, "percent_on_the_guest": 44}, "lowest_empty_orbital": {"eV": 4.36, "percent_on_the_guest": 0}}}}}, "structure": {"host": {"relaxed_in": "r²SCAN", "relaxed_by": "our DFT code", "cell": {"a": 4.596, "c": 2.953}, "sites": [["Ti", "2a", 0, 0, 0], ["O", "4f", 0.3046, 0.3046, 0]], "starting_structure": "a measured one from the Crystallography Open Database"}, "defect_in_r²SCAN": {"supercell_vectors_Å": [[9.193, 0.0, -2.953], [0.0, 4.596, -8.859], [4.596, 9.193, 0.0]], "the_16_nearest_atoms_from_the_guest_by_charge_Å": {"+3": [["O", -1.09, 1.58, -0.01], ["O", 1.09, -1.58, 0.01], ["O", 1.36, 0.86, 1.35], ["O", -1.37, -0.86, -1.36], ["O", -1.49, -0.95, 1.48], ["O", 1.49, 0.96, -1.47], ["Ti", -2.7, 0.02, 0.01], ["Ti", 2.7, -0.01, -0.01], ["Ti", -0.01, 2.46, 1.54], ["Ti", 0.03, 2.47, -1.53], ["Ti", -0.01, -2.48, 1.53], ["Ti", 0.03, -2.47, -1.55], ["O", -0.91, -3.19, -0.01], ["O", 0.91, 3.2, 0.0], ["O", 0.88, -1.39, -2.91], ["O", 0.87, -1.4, 2.91]], "+2": [["O", -0.47, 0.32, -1.9], ["O", -0.49, 0.29, 1.91], ["O", 2.0, 0.7, 0.01], ["O", -1.08, -2.05, 0.01], ["O", -0.88, 2.42, 0.01], ["O", -2.62, 0.63, 0.01], ["O", 1.39, -1.84, -1.46], ["O", 1.39, -1.84, 1.48], ["Ti", 0.64, -2.71, 0.01], ["Ti", -1.84, 1.63, 1.52], ["Ti", -1.92, 1.63, -1.53], ["Ti", 0.55, -0.79, -2.92], ["Ti", 0.58, -0.78, 2.95], ["Ti", 2.8, 1.55, -1.46], ["Ti", 2.81, 1.5, 1.5], ["O", 1.4, 2.89, 1.49]], "+1": [["O", -0.81, 0.26, 1.9], ["O", -0.77, 0.3, -1.92], ["O", 1.99, 0.67, -0.02], ["O", -1.33, -2.08, -0.01], ["O", 1.17, -1.84, 1.48], ["O", 1.17, -1.84, -1.49], ["O", -1.13, 2.45, -0.01], ["Ti", 0.4, -2.67, -0.01], ["O", -2.88, 0.65, -0.02], ["Ti", -2.05, 1.58, 1.48], ["Ti", 0.33, -0.74, 2.91], ["Ti", 0.28, -0.75, -2.92], ["Ti", -2.11, 1.59, -1.54], ["Ti", 2.62, 1.53, 1.48], ["Ti", 2.62, 1.58, -1.47], ["O", 1.16, 2.88, 1.46]]}}}, "notes": {"on all the methods": ["Charges from +3 to −1 were calculated, in a supercell of 78 atoms whose images lie 9.7 Å apart. There, at one mean-value k-point, away from Γ, VASP relaxed 47 defect structures with PBEsol, and then, with r²SCAN, the best at each charge that the defect held. A relaxation stops, often at its first step in the second functional, once it is predicted to gain under 4 meV more in the first or 8 meV in the second (16 after its first step), and that gain is counted. One that runs out of steps may have up to 50 meV left. The size correction (after Kumagai and Oba) uses a static permittivity of over 200. Of the structures in PBEsol, 28 began from random places, at charges of +3, +2 and +1. Where PBEsol left other forms near the best there, the lowest few were relaxed in r²SCAN too. Last, three in PBEsol began from the best structure of a nearby charge. That stage found no clearly lower state that is counted. Since the first supercell's size can decide between close structures, one more of them, at a charge of +2, was relaxed in r²SCAN in a larger one too. No clearly lower state came of that.", "No charge more positive than +3 was calculated, though it may reach one, so a level may be missing, and the formation energy too high.", "Only its likeliest places and some random ones were calculated, so a lower one may have been missed.", "A guest that takes a host atom's site, and leaves that atom between the others, can count as this defect too, but the search often misses such forms. The values aren't compared with those of the two as separate defects, which may cost less.", "Only the nearest neighbours are listed, so longer bonds may be left out.", "Every value leaves out spin–orbit coupling, which in r²SCAN hardly changes the host's gap.", "The host was relaxed with its symmetry kept. On a coarser k-mesh that both codes took, VASP's gap with the supercell's PAW files differs from our DFT code's in HSE06 by −0.077 eV (−2.3%), and in DD-RSH-CAM by −0.083 eV (−2.1%). The conduction-band bottom is set by our DFT code's gap, so depths below it from VASP's cells would change by as much against VASP's own.", "DD-RSH-CAM's share of exact exchange comes from the electronic permittivity in r²SCAN, and wasn't made self-consistent. Fitted to the screening in the random-phase approximation on r²SCAN's bands, its inverse range is 1.44 Å⁻¹.", "The search can still miss a lower structure. In 91 settled defects of a random sample, twelve further random starting structures at each charge that they held lowered the least energy at some Fermi level by over 0.1 eV in 11, in r²SCAN's first supercell. The median of those falls was 0.4 eV (17% of the gap), and the largest 1.9 eV. Counting unstable charges too, 27 of 424 states fell by over 0.1 eV. This record's values include no such further random structures.", "To scale any error here, 0.1 eV is 3% of this crystal's gap in HSE06. The tests and other runs of ours that the methods' notes cite mostly used earlier builds of the programs."], "on r²SCAN": ["Aligned by the mean electrostatic potential, HSE06's valence-band top lies 0.63 eV below r²SCAN's, and its conduction-band bottom 0.56 eV above r²SCAN's, whose gap is 2.19 eV with the supercell's settings. Unless it is said below, a deep level stays put while those edges move, so its depth changes by that edge's shift.", "With r²SCAN, VASP also relaxed the states that are stable or nearly so in a larger supercell, of 192 atoms whose images lie 13.0 Å apart, and corrected them likewise. That changed their energies by 0.00 eV at +3, +0.05 eV at +2 and +0.01 eV at +1. The results include those changes, while the structures and the relaxation that follows a capture are the first cell's. Any other charge takes the change of the nearest one that was repeated. Counting from the valence-band top, the first cell alone gave (+3/+2) at 1.42 eV; (+2/+1) at 1.51 eV; (+1/0) not settled.", "The level (+1/0) isn't settled: at a charge of 0, its electron might trap itself in so polar a crystal, and no distortion that would trap it was calculated. It isn't known whether the defect can turn negative.", "At a charge of +1, it has 4 O at 2.08 to 2.47 Å, and one Ti atom has moved 2.0 Å away from it. At a charge of +2, with one unpaired electron and 46% of the atoms' spin on one Ag, it has 4 O at 1.99 to 2.31 Å, and one Ti atom has moved 2.0 Å away from it. At a charge of +3, it has 6 O at 1.92 to 2.30 Å.", "At a charge of +2 the defect can capture an electron from the conduction-band bottom, which frees 1.90 eV. The atoms then move, by 2.8 amu^½ Å in mass-weighted distance, and give 0.69 eV to phonons, so the emission peaks at 1.21 eV. Of that relaxation, 0.25 eV is the correction for the cell's size, mostly for the ions' polarisation beyond it. The motion and its forces are only those within the cell. By the forces that set off that motion, the phonons' mean energy is 61 meV, and so the Huang–Rhys factor is 11. That makes the band 0.49 eV wide at half its height in the cold, and 0.53 eV at 300 K. The two states' parabolas cross 0.53 eV up, which is the classical barrier to capture without light. Any error in HSE06's gap passes into these energies. Stiff modes rule the phonons' mean energy, so the Huang–Rhys factor is a lower bound. This isn't the light of a transition within Ag's own d or f shells, which wasn't calculated. In our tests of an earlier version of this method in GaN, emission peaks were 0.15 to 0.9 eV too low, or 4 to 26% of its gap.", "Where Ag has a partly filled d or f shell, its levels are less sure, since r²SCAN misplaces such a shell.", "These further numbers aren't settled. With a calculated band mass of 0.9 free-electron masses, a hydrogen-like model would bind the electron at a charge of 0 by under 0.01 eV.", "These numbers aren't settled, and are only for information. With the Fermi level at the valence-band top, the formation energy came out at 4.96 eV or less at a charge of 0. A bound isn't a run's energy, but that of the next charge with a weakly bound carrier added.", "With the Fermi level less than 0.45 eV above the valence-band top its energy is below zero, so it would form until it had pushed the Fermi level back.", "The charge +2 is stable by only 0.01 eV, which is within this method's error, so it may not be stable at all. In such a compound of Ti, HSE06's gap may be too wide as well as too narrow, and the levels' depths err with it. The edges' error also passes into the formation energies of charged states, and of those with a shallow or localised carrier.", "The chemical potentials rest on energies at 0 K in r²SCAN, by our DFT code, of the elements, the host and any competing phases, each relaxed within its symmetry and searched for lower magnetic states in small cells. Those phases were picked from lists of known and predicted crystals by earlier calculations and learned potentials' estimates, so one may have been missed. Unmeasured cells that seem to be only the host with a little of the guest weren't counted.", "At a charge of +1 and +2 it has pushed one Ti so far that it may have taken that atom's site, and left that atom as the interstitial. The two may then cost less apart."], "on HSE06": ["Our DFT code then relaxed the perfect cell and three of the defect's structures in HSE06, on the same lattice. The perfect cell's atoms moved by up to 0.02 Å, which gained 0.06 eV, and the defect's structures were given the same moves beforehand. The valence-band top and the gap of 3.42 eV are HSE06's by our DFT code for the crystal's own cell, whose atoms were relaxed likewise, but on a k-mesh and with its symmetry kept. That widened the gap by 0.04 eV.", "At each structure's end our DFT code searched for a lower electronic state, with the net spin free. The atoms were held in that search, so it can miss a state that is lower only once they have moved. For the states that count it found none more than 0.03 eV lower.", "With r²SCAN, VASP also relaxed the states that are stable or nearly so in a larger supercell, of 192 atoms whose images lie 13.0 Å apart, and corrected them likewise. That changed their energies by 0.00 eV at +3, +0.05 eV at +2 and +0.01 eV at +1. HSE06 wasn't run in that cell, and its energies at those charges are given the same changes. Any other charge takes the change of the nearest one that was repeated.", "As the Fermi level rises through the gap, the defect's charge goes from +3 to +2, then +1, then 0. (+3/+2) lies 1.32 eV above the valence-band top and 2.09 eV below the conduction-band bottom. (+2/+1) lies 1.42 eV above the valence-band top and 2.00 eV below the conduction-band bottom. (+1/0) isn't settled: at a charge of 0, its electron might trap itself in so polar a crystal, and no distortion that would trap it was calculated. It isn't known whether the defect can turn negative.", "Counting from the valence-band top, the study from r²SCAN's energies, in HSE06's gap of 3.38 eV on r²SCAN's structure, has (+3/+2) at 1.46 eV; (+2/+1) at 1.48 eV; (+1/0) not settled.", "At a charge of +1, it has 4 O at 2.10 to 2.53 Å, and one Ti atom has moved 1.9 Å away from it. At a charge of +2, with one unpaired electron and 50% of the atoms' spin on one Ag, it has 4 O at 1.98 to 2.34 Å, and one Ti atom has moved 2.0 Å away from it. At a charge of +3, it has 4 O at 1.90 to 2.04 Å.", "The defect's own relaxation in HSE06 gained 0.12 eV at +3, 0.11 eV at +2 and 0.11 eV at +1.", "At a charge of +2 the defect can capture an electron from the conduction-band bottom, which frees 2.00 eV. The atoms then move, by 3.3 amu^½ Å in mass-weighted distance, and give 0.92 eV to phonons, so the emission peaks at 1.08 eV. Of that relaxation, 0.28 eV is the correction for the cell's size, mostly for the ions' polarisation beyond it. The motion and its forces are only those within the cell. By the forces that set off that motion, the phonons' mean energy is 66 meV, and so the Huang–Rhys factor is 14. That makes the band 0.58 eV wide at half its height in the cold, and 0.63 eV at 300 K. The two states' parabolas cross 0.31 eV up, which is the classical barrier to capture without light. Any error in HSE06's gap passes into these energies. Stiff modes rule the phonons' mean energy, so the Huang–Rhys factor is a lower bound. This isn't the light of a transition within Ag's own d or f shells, which wasn't calculated. This hybrid's light, as it's calculated here, wasn't checked against measurement.", "Where Ag has a partly filled d or f shell, its levels are less sure, since its starting structures and spins come from semilocal functionals, and a hybrid too can misplace such a shell.", "The charge +2 is stable by only 0.05 eV, which is within this method's error, so it may not be stable at all. In such a compound of Ti, HSE06's gap may be too wide as well as too narrow, and the levels' depths err with it.", "At a charge of +2 it has pushed one Ti so far that it may have taken that atom's site, and left that atom as the interstitial. The two may then cost less apart."], "on DD-RSH-CAM": ["Our DFT code then relaxed the perfect cell and three of the defect's structures in DD-RSH-CAM, on the same lattice. The perfect cell's atoms moved by up to 0.02 Å, which gained 0.12 eV, and the defect's structures were given the same moves beforehand. The valence-band top and the gap of 4.12 eV are DD-RSH-CAM's by our DFT code for the crystal's own cell, whose atoms were relaxed likewise, but on a k-mesh and with its symmetry kept. That widened the gap by 0.07 eV. DD-RSH-CAM's share of exact exchange falls from 100% at short range to 14% at long range, which is the inverse of the crystal's electronic permittivity, and is half way between at 0.3 Å. Where a band edge is made of d levels whose shell isn't full, DD-RSH-CAM's gap can be far too wide: by 1 to 3 eV in the monoxides from MnO to NiO (Liu et al., 2020, J. Phys.: Condens. Matter 32, 015502). In our tests it is 0.7 eV too wide in TiO₂, whose shell is empty, and in LiCoO₂, whose cobalt has no moment, it is 6.5 eV where HSE06 gives 4.2.", "At each structure's end our DFT code searched for a lower electronic state, with the net spin free. The atoms were held in that search, so it can miss a state that is lower only once they have moved. For the states that count it found none more than 0.03 eV lower.", "With r²SCAN, VASP also relaxed the states that are stable or nearly so in a larger supercell, of 192 atoms whose images lie 13.0 Å apart, and corrected them likewise. That changed their energies by 0.00 eV at +3, +0.05 eV at +2 and +0.01 eV at +1. DD-RSH-CAM wasn't run in that cell, and its energies at those charges are given the same changes. Any other charge takes the change of the nearest one that was repeated.", "As the Fermi level rises through the gap, the defect's charge goes from +3 to +2, then +1, then 0. (+3/+2) lies 1.38 eV above the valence-band top and 2.74 eV below the conduction-band bottom. (+2/+1) lies 1.69 eV above the valence-band top and 2.42 eV below the conduction-band bottom. (+1/0) isn't settled: at a charge of 0, its electron might trap itself in so polar a crystal, and no distortion that would trap it was calculated. It isn't known whether the defect can turn negative.", "Counting from the valence-band top, the study from r²SCAN's energies, in HSE06's gap of 3.4 eV, has (+3/+2) at 1.46 eV; (+2/+1) at 1.48 eV; (+1/0) not settled. That puts (+3/+2) 1.91 eV and (+2/+1) 1.90 eV below HSE06's conduction-band bottom.", "At a charge of +1, it has 4 O at 2.10 to 2.56 Å, and one Ti atom has moved 1.9 Å away from it. At a charge of +2, with one unpaired electron and 51% of the atoms' spin on one Ag, it has 4 O at 1.98 to 2.38 Å, and one Ti atom has moved 2.0 Å away from it. At a charge of +3, it has 4 O at 1.89 to 2.05 Å.", "The defect's own relaxation in DD-RSH-CAM gained 0.15 eV at +3, 0.16 eV at +2 and 0.18 eV at +1.", "At a charge of +2 the defect can capture an electron from the conduction-band bottom, which frees 2.42 eV. The atoms then move, by 3.4 amu^½ Å in mass-weighted distance, and give 1.01 eV to phonons, so the emission peaks at 1.41 eV. Of that relaxation, 0.31 eV is the correction for the cell's size, mostly for the ions' polarisation beyond it. The motion and its forces are only those within the cell. By the forces that set off that motion, the phonons' mean energy is 68 meV, and so the Huang–Rhys factor is 15. That makes the band 0.62 eV wide at half its height in the cold, and 0.66 eV at 300 K. The two states' parabolas cross 0.50 eV up, which is the classical barrier to capture without light. Any error in DD-RSH-CAM's gap passes into these energies. Stiff modes rule the phonons' mean energy, so the Huang–Rhys factor is a lower bound. This isn't the light of a transition within Ag's own d or f shells, which wasn't calculated. This hybrid's light, as it's calculated here, wasn't checked against measurement.", "Where Ag has a partly filled d or f shell, its levels are less sure, since its starting structures and spins come from semilocal functionals, and a hybrid too can misplace such a shell.", "At a charge of +2 it has pushed one Ti so far that it may have taken that atom's site, and left that atom as the interstitial. The two may then cost less apart."]}, "run_times": ["HSE06 single point, with a search for lower states, in our DFT code (78 atoms): 280 s on 8 vCPUs (AMD EPYC).", "HSE06 relaxation, with a search for lower states, in our DFT code (78 atoms): 139 s on 8 vCPUs (AMD EPYC).", "HSE06 band edges of the host in our DFT code (6 atoms): 11 s on 16 vCPUs (AMD EPYC).", "HSE06 relaxation of the host's own cell in our DFT code (6 atoms): 34 s on 8 vCPUs (Intel Xeon).", "HSE06 band edges of the host in our DFT code (6 atoms): 11 s on 8 vCPUs (AMD EPYC).", "HSE06 relaxation, with a search for lower states, in our DFT code, 3 runs (79 atoms): 18 to 31 s each on one H200.", "DD-RSH-CAM single point, with a search for lower states, in our DFT code (78 atoms): 417 s on 8 vCPUs (AMD EPYC).", "DD-RSH-CAM relaxation, with a search for lower states, in our DFT code (78 atoms): 310 s on 8 vCPUs (AMD EPYC).", "DD-RSH-CAM band edges of the host in our DFT code (6 atoms): 13 s on 16 vCPUs (AMD EPYC).", "DD-RSH-CAM relaxation of the host's own cell in our DFT code (6 atoms): 21 s on 8 vCPUs (AMD EPYC).", "DD-RSH-CAM band edges of the host in our DFT code (6 atoms): 43 s on 8 vCPUs (Intel Xeon).", "DD-RSH-CAM relaxation, with a search for lower states, in our DFT code, 3 runs (79 atoms): 29 to 41 s each on one H200.", "HSE06 single point, with a search for lower states, in our DFT code (79 atoms): 9 s on one H200.", "DD-RSH-CAM single point, with a search for lower states, in our DFT code (79 atoms): 12 s on one H200.", "HSE06 single point of a reference in our DFT code (1 atoms): 16 s on 8 vCPUs (AMD EPYC).", "r²SCAN single point, with a search for lower states, in our DFT code, 4 runs (78 to 79 atoms): 40 to 89 s each on 8 vCPUs (AMD EPYC).", "r²SCAN single point of a reference in our DFT code (1 atoms): 4 s on 8 vCPUs (AMD EPYC).", "G₀W₀ of the host in our DFT code (6 atoms): 21 s on 16 vCPUs (Intel Xeon).", "G₀W₀ of a doped supercell in our DFT code, 2 runs (79 atoms): 74 to 86 s each on 16 vCPUs (Intel Xeon)."]}